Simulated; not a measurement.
{"film": "amorphous In–Ga–Zn oxide (In:Ga:Zn = 1:1:2)", "defect": "one added F", "series": "Added F atoms in amorphous In–Ga–Zn oxide (In:Ga:Zn = 1:1:2), from site to site", "method": "Plane-wave PAW DFT in our DFT code, at the one k-point (¼, ¼, ¼) and at the film's own fixed lattice. r²SCAN found the structures, with the middle of a smooth cutoff at 330 eV in the searches and then at 540 eV. HSE06, DD-PBE0 and HISS are single points at those structures, at 510 eV. DD-PBE0 has 1/ε∞ = 0.28 of exact exchange, by the film's calculated ε∞, and HISS is a double range-separated hybrid. An even number of electrons was relaxed without spin, and then tested for a lower magnetic state in r²SCAN, but not in the hybrids. \"HSE06, relaxed\" is no single point, but has each structure converged again in HSE06. At each charge DFT relaxed starting structures about the site. Where a first round of those gave a form of the wanted sort, with an even number of electrons, a learned potential proposed more. The lowest form of that sort was taken, which needn't be the lowest in the cell. Where hops were searched, it then settled, step by step, into any lower minimum that it reaches with its charge kept, either over less than 0.2 eV or, if that minimum is no hop away, by a way no higher than its lowest hop. The film wasn't annealed about it. Only the ion F⁻ was searched, between the film's atoms or in the place of an O that it pushes out. The first starts lay within about 3.5 Å of the chosen O, and were followed wherever they relaxed to. A formation energy has the Fermi level at the same method's conduction edge, counts F from ½F₂ at rest, and has Kumagai and Oba's correction for a charge's images. The edges are from a 2×2×2 mesh through Γ. Electrons that spread over more than a quarter of the atoms are the band's, and give no value. Atoms' charges and spins, lengths and harmonic wavenumbers are r²SCAN's, the last with all but the defect's own atoms held. A free energy adds the ideal gases, those atoms' modes and an O₂'s spin states, less the chosen O's three modes for each O of the film that those atoms include or replace, and no other change in the film's vibrations or edges. To see whether the glass itself had relaxed, each of r²SCAN's forms was undone and relaxed, which can miss a gain. A form one hop away wasn't, and may include one. It's the end of a hop that was recorded, and others may end lower. In, Ga and Zn count as bonded to O, F or N within 2.65, 2.35 and 2.5 Å, and to Cl within 0.35 more. Two anions are bonded within 2.1 Å, or 2.3 with Cl. A metal's count of O leaves out an added O₂. Its bond to O is broken or made if it passes that length by 0.15 Å on both sides. Coordinates are in Å from the middle of the defect's anions, or from the O that has most of a lone hole, as are a form's distances to the chosen site and to other forms. The film's change leaves out any atom that is added or taken out, with its bonds.", "film's_making": "The film is modelled by 8 cubic, periodic and stoichiometric cells of 162 atoms, with no surface and no hydrogen of their own. A learned potential cooled each from a melt, at 30 K/ps from 1,900 to 700 K, at no pressure. Most compositions were cooled more slowly, but those like this one then tend to crystallise. r²SCAN relaxed the cells to zero pressure, though a cube keeps a shear stress of about 1 GPa, and aged them: it put a vacancy (neutral, and +2) or a proton at each O, or a hydride beside each metal atom, relaxed, undid that and relaxed again, and kept any form that was over 0.04 eV lower with no O–O or metal–metal bond. A wider search can still find lower ones. A sputtered or ALD film isn't made so, and its structure may differ.", "known_errors": "At 30 sites of ten such defects in three compositions, r²SCAN's search was repeated with up to twice the starts and other random shakes. Of their 55 forms, 51 kept their energy within 0.05 eV. The other four differed by 0.3 to 0.5 eV (20 to 35% of r²SCAN's mean gap), two each way, so a search can miss a lower form. In cells four times as large, relaxed again in r²SCAN at the lower cutoff and with no new search, 55 formation energies moved by 0.13 eV, and 39 levels by 0.12 (root mean squares; both about 9% of that gap). Those of charged added O, of two holes and of two trapped electrons moved by up to 0.5. At the same structures, 16 r²SCAN levels differed in VASP by 0.04 eV, and 47 formation energies by 0.08 (root mean squares; 3 and 6% of that gap).", "lab_check": "No energy or level of this defect in an amorphous film was compared with a measurement, so those and their trends with composition are unchecked. In crystals, the enthalpies of making ZnF₂ and GaF₃ from their metals' oxides and F₂, with O₂ given off, were compared with measured ones, at 298 K and with r²SCAN's harmonic modes. HSE06's were 2.5% off (0.05 eV for each F; a root mean square), within our bar of 0.2 eV, r²SCAN's and DD-PBE0's 3%, and HISS's 6%. HSE06's gap of amorphous InGaZnO₄ is 21% under measured ones, and DD-PBE0's and HISS's are 8 to 9% over.", "cell": {"atoms": "In18 Ga18 Zn36 O90", "side_Å": 12.83, "film's_density_g/cm³": 5.67}, "site": "cell 5, site 81, an O that was chosen at random, apart from its cell's others", "cell's_gap_eV": {"r²SCAN": 1.43, "HSE06": 2.56, "DD-PBE0": 3.55, "HISS": 3.47, "HSE06, relaxed": 2.6}, "calculated_static_permittivity_in_the_correction": 11.5, "charges": [{"charge": "−1", "starting_structures": "45", "it_is": "a fluoride ion", "its_anions": [{"atom": "F", "its_metals_(and_how_many_O_each_has)": "Zn at 2.10 Å (3 O), In at 2.20 Å (5 O), In at 2.44 Å (5 O)", "Bader_charge_e": -0.81}], "from_the_chosen_site_Å": 5.78, "film's_change": {"furthest_move": "Zn by 0.91 Å", "move_over_0.5_Å": "1 Zn and 1 O", "bonds_broken": "1 Zn–O"}, "atoms_within_3.5_Å_xyz": "F 0.00 0.00 0.00; Zn 1.56 1.35 -0.37; In -1.92 -0.18 1.05; In -0.42 -2.17 -1.04; O -1.18 -0.67 -2.34; O 0.82 -2.71 0.60; O -2.02 -2.16 0.30; O -0.84 -0.96 2.70; Zn 0.56 -0.24 -2.93; O 2.20 1.44 1.46; O 2.30 0.56 -1.95; O 1.32 -1.92 -2.13; Ga 0.50 -2.13 2.34; O 0.74 3.14 0.01; O -1.87 1.56 2.14; O -3.21 0.45 -0.56", "its_own_atoms'_wavenumbers_cm⁻¹": [336, 242, 186], "formation_energy_eV": {"r²SCAN": -3.37, "HSE06": -3.38, "DD-PBE0": -3.84, "HISS": -4.01, "HSE06, relaxed": -3.4}, "of_which_the_images'_correction_in_r²SCAN_eV": 0.11, "to_add_for_a_free_energy_eV": {"against": "1 bar of F₂", "100 °C": 0.31}}], "note_on_the_runs": "A run of rough relaxations has up to four, with the time of all and the steps of the longest.", "run_times": ["rough r²SCAN relaxations of a search, in our DFT code, 13 runs (162 to 163 atoms): 97 to 2,246 s each on 4 vCPUs (AMD EPYC, Intel Xeon).", "relaxations with a learned potential, and not DFT (163 atoms): 4 s on one shared H100.", "r²SCAN relaxation and single point, in our DFT code, 2 runs (162 to 163 atoms): 205 to 876 s each on 8 vCPUs (AMD EPYC, Intel Xeon).", "single points in HSE06, DD-PBE0, HISS, with the search for lower states, in our DFT code (163 atoms): 40 s on one H100.", "HSE06 relaxation and single point, in our DFT code (163 atoms): 24 s on one H100.", "r²SCAN force constants by finite differences, in our DFT code, 2 runs (162 to 163 atoms): 262 to 296 s each on 8 vCPUs (Intel Xeon).", "the molecule F₂ in each method, with its modes, in our DFT code (2 atoms): 385 s on 8 vCPUs (Intel Xeon).", "rough r²SCAN relaxations of a search, in our DFT code (162 atoms): 54 s on 8 vCPUs (AMD EPYC).", "single points in HSE06, DD-PBE0, HISS, with the search for lower states, in our DFT code (162 atoms): 36 s on one H200.", "HSE06 relaxation and single point, in our DFT code (162 atoms): 22 s on one H200.", "single points in r²SCAN, HSE06, DD-PBE0, HISS, with the search for lower states, in our DFT code (162 atoms): 134 s on one H200.", "single points in HSE06, with the search for lower states, in our DFT code (162 atoms): 33 s on one H200."]}